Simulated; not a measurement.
{"formula": "LiNpVO6", "space_group": "P-1", "property": "Bader charges", "method": {"name": "r²SCAN+U (U = 1 eV on Np and 1 eV on V), with Bader's analysis of the density", "program": "our DFT code", "known_error": "In our tests on over 100 crystals, our DFT code's and VASP's mean charges of an element differed by 0.01 e in the median, and by about 0.3 e at most, in perchlorates, where our DFT code's match a calculation with all the electrons."}, "notes": ["Sites are numbered by element in the order of the structure's list, and are given only where an element's atoms differ by 0.05 e or more.", "A Bader charge is not an oxidation state: in a salt it's usually smaller, and in an alloy it also counts how the atoms share the space.", "Our own script averages the atoms' charges, and gives any maximum of the density on a bond between two like atoms of a non-metal or metalloid to those atoms.", "The values leave out spin–orbit coupling.", "The remaining notes are on the crystal's structure and ground state.", "The ground state's moments on neptunium are the spins alone, without the orbital moments that spin–orbit coupling brings. The real moments on neptunium, and their order, may be quite different, or they may vanish.", "With spin–orbit coupling a gap in r²SCAN+U is usually too narrow, so it needn't be nearer the real one than the gap without.", "r²SCAN+U can choose the wrong magnetic order, or give one to a crystal that really has none."], "caution": "The crystal's structure or ground state is in some doubt; see the notes after the results.", "values": {"mean_charges_e": {"Li": 0.92, "Np": 2.92, "V": 2.3, "O": -1.02}, "charges_of_unlike_sites_e": {"Np1": 2.9, "Np2": 2.95, "O1": -1.11, "O2": -0.91, "O3": -0.9, "O4": -1.1, "O5": -1.11, "O6": -1.02}, "mean_basin_volumes_Å3": {"Li": 3.4, "Np": 14.9, "V": 7.5, "O": 17.0}}, "structure": {"cell": {"a": 5.067, "b": 5.342, "c": 10.015, "alpha": 89.05, "beta": 83.16, "gamma": 75.21}, "sites": [["Li", "2i", 0.0443, 0.56, 0.2267], ["Np", "1a", 0, 0, 0], ["Np", "1h", 0.5, 0.5, 0.5], ["V", "2i", 0.4114, 0.9829, 0.2565], ["O", "2i", 0.1762, 0.1786, 0.1636], ["O", "2i", 0.1848, 0.5089, 0.6008], ["O", "2i", 0.2373, 0.7018, 0.0279], ["O", "2i", 0.2901, 0.7329, 0.3286], ["O", "2i", 0.2733, 0.1382, 0.8371], ["O", "2i", 0.4611, 0.1641, 0.3818]], "relaxed_in": "r²SCAN+U (U = 1 eV on Np and 1 eV on V)", "starting_structure": "a guess, made by putting other elements into another crystal's structure, and relaxing or resizing it with learned potentials"}, "ground_state": {"method": "r²SCAN+U", "program": "our DFT code", "energy_above_hull_meV_per_atom": 0, "magnetic_order": "ferromagnetic", "kind_of_order_is_decided_in_this_method": false}, "notes_on_the_results": {"notes": ["The remaining notes are on the crystal's structure and ground state.", "The magnetic order is undecided, since the lowest states are too close to rank with confidence.", "The gap depends on the order: in r²SCAN+U and on the same k-points, another state, with opposed spins and no net moment, has a gap that is 0.09 eV wider."]}, "run_times": {"this_property": ["Our DFT code, r²SCAN+U single point with Bader charges (18 atoms, 160 k-points, spin-polarised): 64 s on 16 vCPUs (Intel Xeon)."]}}